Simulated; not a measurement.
{"material": "amorphous Ti₀.₉Be₀.₁O₁.₉ on GaN", "family": "amorphous insulators on GaN and silicon carbide", "design": {"channel": "GaN", "host": "Ti", "guest": "Be", "share": 0.1, "nitrogen": 0}, "what": "one periodic stack of amorphous Ti₀.₉Be₀.₁O₁.₉ and GaN(0001), with two interfaces", "formula": "Be4Ga120Ti35H18N120O83", "method": "Quenched from the melt with the learned potential PET-MAD, and partly relaxed in r²SCAN with the channel's inner planes held. The barriers use this stack's line-up, HSE06 edges for the channel, and dielectric-dependent PBE0 edges for the vibrating glass. The channel is two mirrored halves, whose backs are capped with hydrogen and face each other across a gap.", "check_against_measurements": {"summary": "Barriers for holes were compared with 18 photoemission values from three groups, mostly of simple oxides on GaN. A change of insulator within one group's values was 0.63 eV off, against 1.03 eV for predicting no change, but among the metal oxides alone it was hardly better than predicting no change. Barriers for electrons failed the same check (1.6 eV off, no better than no change), and oxynitrides, the interface's own dipole and the other properties are unchecked.", "properties": {"barrier for holes": {"bar": "missed, with an error in a change of 0.63 eV, where 0.5 was allowed and predicting no change gives 1.03", "least_change_taken_as_resolved": "0.65 eV"}}, "failed": {"barrier for electrons": "an error in a change of 1.63 eV, against a bar of 0.50 and 1.60 for predicting no change"}}, "known_limit": "Against 12 measured cases on GaN and SiC, ten of this method's conduction edges were within about 0.8 eV, as often high as low. MgO's was about 3 eV too low, and that of an oxide of Al and Ti 1.5 eV too high. So a change in the barrier for electrons between insulators was no better than predicting none.", "caveats": ["By our own rule, a cell is partly crystallised if its cations' strongest Bragg peak is over half a perfect crystal's. Glassy ones have 0.15 to 0.4 of it, and some lie between.", "The hybrid's gaps of these glasses can miss those of real films by about 2 eV either way. Silica's is 9.9 eV against a measured 8.9 (Afanas'ev and Stesmans, 2000), and MgO's barriers on GaN are 2.3 eV for holes and 0.1 for electrons, against a measured 1.2 and 2.8 (Supardan and colleagues, 2019)."], "against_photoemission": "This very pair wasn't compared. In the check's TiO₂ on GaN, the insulator's conduction edge over the channel's valence edge is 0.53 eV above one group's measured value, and the barrier for holes is 0.34 eV above one group's measured value. This design may miss by another amount.", "quench_ps": 14.1, "partly_crystallised": false, "strongest_bragg_peak_of_the_cations": 0.287, "barriers_ev": {"electrons": 0.644, "holes": 0.943}, "r2scan_gap_at_one_k_point_ev": 1.997, "largest_force_left_ev_angstrom": 0.08, "structure_from_learned_potential": {"lattice_angstrom": [[9.567, 5.524, 0.0], [-9.567, 5.524, 0.0], [0.0, 0.0, 45.624]], "sites_fractional": [["Ga", 0.003, 0.5114, 0.6184], ["Ga", 0.1679, 0.8396, 0.6132], ["Ga", 0.0011, 0.0034, 0.6152], ["Ga", 0.166, 0.3356, 0.6116], ["Ga", 0.3312, 0.669, 0.6173], ["Ga", 0.3316, 0.1717, 0.6134], ["Ga", 0.4976, 0.5075, 0.6144], ["Ga", 0.666, 0.8415, 0.6165], ["Ga", 0.5021, 0.0095, 0.6158], ["Ga", 0.6633, 0.3406, 0.615], ["Ga", 0.8315, 0.6701, 0.6165], ["Ga", 0.8358, 0.1734, 0.6141], ["N", 0.1684, 0.6716, 0.6016], ["N", 0.3366, 0.006, 0.6002], ["N", 0.1651, 0.1668, 0.5991], ["N", 0.3317, 0.5054, 0.6004], ["N", 0.4974, 0.8385, 0.6023], ["N", 0.4973, 0.3407, 0.6001], ["N", 0.6682, 0.6754, 0.6016], ["N", 0.8337, 0.0037, 0.6012], ["N", 0.669, 0.1752, 0.601], ["N", 0.8341, 0.5043, 0.6022], ["N", 0.9961, 0.8344, 0.6009], ["N", 0.9996, 0.3437, 0.6013], ["Ga", 0.167, 0.6665, 0.5587], ["Ga", 0.3343, 0.0006, 0.5578], ["Ga", 0.1664, 0.1658, 0.5572], ["Ga", 0.3338, 0.5014, 0.5579], ["Ga", 0.4993, 0.8338, 0.559], ["Ga", 0.4997, 0.3344, 0.5578], ["Ga", 0.6676, 0.6684, 0.5587], ["Ga", 0.8333, 0.9998, 0.5584], ["Ga", 0.6668, 0.1678, 0.5583], ["Ga", 0.8342, 0.5007, 0.559], ["Ga", 0.9988, 0.8331, 0.5583], ["Ga", 0.9993, 0.3353, 0.5583], ["N", 0.0, 0.5, 0.544], ["N", 0.1667, 0.8333, 0.544], ["N", 0.0, 0.0, 0.544], ["N", 0.1667, 0.3333, 0.544], ["N", 0.3333, 0.6667, 0.544], ["N", 0.3333, 0.1667, 0.544], ["N", 0.5, 0.5, 0.544], ["N", 0.6667, 0.8333, 0.544], ["N", 0.5, 0.0, 0.544], ["N", 0.6667, 0.3333, 0.544], ["N", 0.8333, 0.6667, 0.544], ["N", 0.8333, 0.1667, 0.544], ["Ga", 0.0, 0.5, 0.5011], ["Ga", 0.1667, 0.8333, 0.5011], ["Ga", 0.0, 0.0, 0.5011], ["Ga", 0.1667, 0.3333, 0.5011], ["Ga", 0.3333, 0.6667, 0.5011], ["Ga", 0.3333, 0.1667, 0.5011], ["Ga", 0.5, 0.5, 0.5011], ["Ga", 0.6667, 0.8333, 0.5011], ["Ga", 0.5, 0.0, 0.5011], ["Ga", 0.6667, 0.3333, 0.5011], ["Ga", 0.8333, 0.6667, 0.5011], ["Ga", 0.8333, 0.1667, 0.5011], ["N", 0.1667, 0.6667, 0.4871], ["N", 0.3333, 1.0, 0.4871], ["N", 0.1667, 0.1667, 0.4871], ["N", 0.3333, 0.5, 0.4871], ["N", 0.5, 0.8333, 0.4871], ["N", 0.5, 0.3333, 0.4871], ["N", 0.6667, 0.6667, 0.4871], ["N", 0.8333, 1.0, 0.4871], ["N", 0.6667, 0.1667, 0.4871], ["N", 0.8333, 0.5, 0.4871], ["N", 0.0, 0.8333, 0.4871], ["N", 1.0, 0.3333, 0.4871], ["Ga", 0.1667, 0.6667, 0.4442], ["Ga", 0.3333, 1.0, 0.4442], ["Ga", 0.1667, 0.1667, 0.4442], ["Ga", 0.3333, 0.5, 0.4442], ["Ga", 0.5, 0.8333, 0.4442], ["Ga", 0.5, 0.3333, 0.4442], ["Ga", 0.6667, 0.6667, 0.4442], ["Ga", 0.8333, 1.0, 0.4442], ["Ga", 0.6667, 0.1667, 0.4442], ["Ga", 0.8333, 0.5, 0.4442], ["Ga", 0.0, 0.8333, 0.4442], ["Ga", 1.0, 0.3333, 0.4442], ["N", 0.0, 0.5, 0.4302], ["N", 0.1667, 0.8333, 0.4302], ["N", 0.0, 0.0, 0.4302], ["N", 0.1667, 0.3333, 0.4302], ["N", 0.3333, 0.6667, 0.4302], ["N", 0.3333, 0.1667, 0.4302], ["N", 0.5, 0.5, 0.4302], ["N", 0.6667, 0.8333, 0.4302], ["N", 0.5, 0.0, 0.4302], ["N", 0.6667, 0.3333, 0.4302], ["N", 0.8333, 0.6667, 0.4302], ["N", 0.8333, 0.1667, 0.4302], ["Ga", 0.0, 0.5, 0.3873], ["Ga", 0.1667, 0.8333, 0.3873], ["Ga", 0.0, 0.0, 0.3873], ["Ga", 0.1667, 0.3333, 0.3873], ["Ga", 0.3333, 0.6667, 0.3873], ["Ga", 0.3333, 0.1667, 0.3873], ["Ga", 0.5, 0.5, 0.3873], ["Ga", 0.6667, 0.8333, 0.3873], ["Ga", 0.5, 0.0, 0.3873], ["Ga", 0.6667, 0.3333, 0.3873], ["Ga", 0.8333, 0.6667, 0.3873], ["Ga", 0.8333, 0.1667, 0.3873], ["N", 0.1667, 0.6667, 0.3732], ["N", 0.3333, 1.0, 0.3732], ["N", 0.1667, 0.1667, 0.3732], ["N", 0.3333, 0.5, 0.3732], ["N", 0.5, 0.8333, 0.3732], ["N", 0.5, 0.3333, 0.3732], ["N", 0.6667, 0.6667, 0.3732], ["N", 0.8333, 1.0, 0.3732], ["N", 0.6667, 0.1667, 0.3732], ["N", 0.8333, 0.5, 0.3732], ["N", 0.0, 0.8333, 0.3732], ["N", 1.0, 0.3333, 0.3732], ["H", 0.3333, 1.0, 0.3509], ["H", 0.1667, 0.1667, 0.3509], ["H", 0.3333, 0.5, 0.3509], ["H", 0.5, 0.8333, 0.3509], ["H", 0.6667, 0.6667, 0.3509], ["H", 0.6667, 0.1667, 0.3509], ["H", 0.8333, 0.5, 0.3509], ["H", 0.0, 0.8333, 0.3509], ["H", 1.0, 0.3333, 0.3509], ["Ga", 0.9978, 0.5041, 0.9982], ["Ga", 0.1688, 0.8334, 0.0], ["Ga", 0.0038, 0.0056, 0.9992], ["Ga", 0.1706, 0.3339, 0.001], ["Ga", 0.3266, 0.6617, 0.9968], ["Ga", 0.3314, 0.1636, 0.0013], ["Ga", 0.4991, 0.5, 0.0024], ["Ga", 0.6639, 0.8309, 0.0013], ["Ga", 0.4961, 0.0015, 0.9987], ["Ga", 0.6694, 0.3334, 0.9998], ["Ga", 0.8307, 0.6656, 0.0008], ["Ga", 0.8322, 0.1663, 0.0068], ["N", 0.1649, 0.6641, 0.0138], ["N", 0.3303, 0.9985, 0.0152], ["N", 0.168, 0.168, 0.0156], ["N", 0.333, 0.5028, 0.0148], ["N", 0.4946, 0.8315, 0.0119], ["N", 0.5011, 0.3317, 0.0134], ["N", 0.6661, 0.666, 0.0157], ["N", 0.8336, 0.9997, 0.0141], ["N", 0.667, 0.1672, 0.015], ["N", 0.834, 0.501, 0.0148], ["N", 0.9998, 0.8353, 0.0124], ["N", 0.0008, 0.3361, 0.0123], ["Ga", 0.1671, 0.6663, 0.0564], ["Ga", 0.3328, 0.9995, 0.0571], ["Ga", 0.1671, 0.1667, 0.0574], ["Ga", 0.3336, 0.5015, 0.057], ["Ga", 0.4979, 0.8326, 0.0557], ["Ga", 0.5003, 0.333, 0.0568], ["Ga", 0.6671, 0.6663, 0.0577], ["Ga", 0.8338, 0.9985, 0.0576], ["Ga", 0.665, 0.1667, 0.0577], ["Ga", 0.8339, 0.5003, 0.0569], ["Ga", 0.0005, 0.8337, 0.0561], ["Ga", 0.0019, 0.3358, 0.057], ["N", 0.0, 0.5, 0.071], ["N", 0.1667, 0.8333, 0.071], ["N", 0.0, 0.0, 0.071], ["N", 0.1667, 0.3333, 0.071], ["N", 0.3333, 0.6667, 0.071], ["N", 0.3333, 0.1667, 0.071], ["N", 0.5, 0.5, 0.071], ["N", 0.6667, 0.8333, 0.071], ["N", 0.5, 0.0, 0.071], ["N", 0.6667, 0.3333, 0.071], ["N", 0.8333, 0.6667, 0.071], ["N", 0.8333, 0.1667, 0.071], ["Ga", 0.0, 0.5, 0.1139], ["Ga", 0.1667, 0.8333, 0.1139], ["Ga", 0.0, 0.0, 0.1139], ["Ga", 0.1667, 0.3333, 0.1139], ["Ga", 0.3333, 0.6667, 0.1139], ["Ga", 0.3333, 0.1667, 0.1139], ["Ga", 0.5, 0.5, 0.1139], ["Ga", 0.6667, 0.8333, 0.1139], ["Ga", 0.5, 0.0, 0.1139], ["Ga", 0.6667, 0.3333, 0.1139], ["Ga", 0.8333, 0.6667, 0.1139], ["Ga", 0.8333, 0.1667, 0.1139], ["N", 0.1667, 0.6667, 0.1279], ["N", 0.3333, 1.0, 0.1279], ["N", 0.1667, 0.1667, 0.1279], ["N", 0.3333, 0.5, 0.1279], ["N", 0.5, 0.8333, 0.1279], ["N", 0.5, 0.3333, 0.1279], ["N", 0.6667, 0.6667, 0.1279], ["N", 0.8333, 1.0, 0.1279], ["N", 0.6667, 0.1667, 0.1279], ["N", 0.8333, 0.5, 0.1279], ["N", 0.0, 0.8333, 0.1279], ["N", 1.0, 0.3333, 0.1279], ["Ga", 0.1667, 0.6667, 0.1708], ["Ga", 0.3333, 1.0, 0.1708], ["Ga", 0.1667, 0.1667, 0.1708], ["Ga", 0.3333, 0.5, 0.1708], ["Ga", 0.5, 0.8333, 0.1708], ["Ga", 0.5, 0.3333, 0.1708], ["Ga", 0.6667, 0.6667, 0.1708], ["Ga", 0.8333, 1.0, 0.1708], ["Ga", 0.6667, 0.1667, 0.1708], ["Ga", 0.8333, 0.5, 0.1708], ["Ga", 0.0, 0.8333, 0.1708], ["Ga", 1.0, 0.3333, 0.1708], ["N", 0.0, 0.5, 0.1848], ["N", 0.1667, 0.8333, 0.1848], ["N", 0.0, 0.0, 0.1848], ["N", 0.1667, 0.3333, 0.1848], ["N", 0.3333, 0.6667, 0.1848], ["N", 0.3333, 0.1667, 0.1848], ["N", 0.5, 0.5, 0.1848], ["N", 0.6667, 0.8333, 0.1848], ["N", 0.5, 0.0, 0.1848], ["N", 0.6667, 0.3333, 0.1848], ["N", 0.8333, 0.6667, 0.1848], ["N", 0.8333, 0.1667, 0.1848], ["Ga", 0.0, 0.5, 0.2277], ["Ga", 0.1667, 0.8333, 0.2277], ["Ga", 0.0, 0.0, 0.2277], ["Ga", 0.1667, 0.3333, 0.2277], ["Ga", 0.3333, 0.6667, 0.2277], ["Ga", 0.3333, 0.1667, 0.2277], ["Ga", 0.5, 0.5, 0.2277], ["Ga", 0.6667, 0.8333, 0.2277], ["Ga", 0.5, 0.0, 0.2277], ["Ga", 0.6667, 0.3333, 0.2277], ["Ga", 0.8333, 0.6667, 0.2277], ["Ga", 0.8333, 0.1667, 0.2277], ["N", 0.1667, 0.6667, 0.2417], ["N", 0.3333, 1.0, 0.2417], ["N", 0.1667, 0.1667, 0.2417], ["N", 0.3333, 0.5, 0.2417], ["N", 0.5, 0.8333, 0.2417], ["N", 0.5, 0.3333, 0.2417], ["N", 0.6667, 0.6667, 0.2417], ["N", 0.8333, 1.0, 0.2417], ["N", 0.6667, 0.1667, 0.2417], ["N", 0.8333, 0.5, 0.2417], ["N", 0.0, 0.8333, 0.2417], ["N", 1.0, 0.3333, 0.2417], ["H", 0.3333, 1.0, 0.2641], ["H", 0.1667, 0.1667, 0.2641], ["H", 0.3333, 0.5, 0.2641], ["H", 0.5, 0.8333, 0.2641], ["H", 0.6667, 0.6667, 0.2641], ["H", 0.6667, 0.1667, 0.2641], ["H", 0.8333, 0.5, 0.2641], ["H", 0.0, 0.8333, 0.2641], ["H", 1.0, 0.3333, 0.2641], ["O", 0.6591, 0.5037, 0.9165], ["O", 0.0136, 0.8929, 0.8651], ["O", 0.3068, 0.965, 0.8139], ["Ti", 0.4352, 0.1297, 0.8384], ["Be", 0.4219, 0.3963, 0.8572], ["Ti", 0.1271, 0.9089, 0.8313], ["O", 0.0156, 0.2365, 0.7983], ["O", 0.5715, 0.6856, 0.8101], ["Ti", 0.9253, 0.0263, 0.7919], ["O", 0.9745, 0.5106, 0.7126], ["O", 0.7785, 0.9982, 0.8183], ["O", 0.4946, 0.3092, 0.8604], ["Ti", 0.3597, 0.8901, 0.7137], ["Ti", 0.3952, 0.5735, 0.8252], ["O", 0.7817, 0.3764, 0.9], ["O", 0.2468, 0.0741, 0.8532], ["O", 0.8156, 0.6422, 0.6575], ["Ti", 0.1691, 0.1748, 0.7403], ["O", 0.5181, 0.0626, 0.8592], ["O", 0.206, 0.3386, 0.9617], ["O", 0.2984, 0.35, 0.9136], ["O", 0.8049, 0.195, 0.8589], ["O", 0.0229, 0.5553, 0.6586], ["O", 0.9308, 0.4477, 0.7874], ["Ti", 0.3445, 0.5561, 0.754], ["O", 0.5167, 0.8793, 0.7007], ["O", 0.9993, 0.7116, 0.9169], ["Be", 0.4418, 0.1246, 0.9458], ["Ti", 0.0215, 0.1869, 0.6758], ["Ti", 0.7906, 0.3588, 0.722], ["O", 0.162, 0.8648, 0.6523], ["O", 0.0167, 0.0132, 0.6559], ["O", 0.475, 0.495, 0.7539], ["Ti", 0.665, 0.6745, 0.9401], ["O", 0.8028, 0.6418, 0.9605], ["O", 0.7177, 0.3648, 0.9608], ["Ti", 0.0394, 0.3772, 0.7664], ["Ti", 0.4896, 0.1901, 0.6745], ["Ti", 0.6385, 0.5301, 0.6798], ["O", 0.1822, 0.7019, 0.7941], ["O", 0.4969, 0.5206, 0.962], ["O", 0.9922, 0.5321, 0.9576], ["Ti", 0.6617, 0.0203, 0.8448], ["O", 0.4936, 0.5543, 0.8619], ["Be", 0.8471, 0.0941, 0.7385], ["O", 0.3506, 0.5895, 0.7115], ["O", 0.0683, 0.1778, 0.8595], ["O", 0.2699, 0.5072, 0.7941], ["O", 0.6841, 0.8128, 0.9624], ["O", 0.7551, 0.7139, 0.8512], ["O", 0.6169, 0.6539, 0.701], ["O", 0.1984, 0.8203, 0.9606], ["O", 0.8439, 0.1533, 0.6545], ["Ti", 0.4922, 0.6973, 0.6809], ["Ti", 0.1415, 0.9713, 0.6783], ["O", 0.5089, 0.0593, 0.9623], ["O", 0.115, 0.7266, 0.8489], ["Ti", 0.1551, 0.6837, 0.9356], ["O", 0.6757, 0.3531, 0.7549], ["O", 0.3052, 0.3722, 0.8353], ["O", 0.1899, 0.3378, 0.7502], ["O", 0.0187, 0.8185, 0.6998], ["Ti", 0.1904, 0.6425, 0.8712], ["Ti", 0.6316, 0.7196, 0.8779], ["O", 0.6788, 0.207, 0.7009], ["Ti", 0.1575, 0.538, 0.6993], ["Ti", 0.1899, 0.1787, 0.9396], ["Ti", 0.0222, 0.6046, 0.8148], ["Ti", 0.9526, 0.6375, 0.6857], ["O", 0.5821, 0.2235, 0.8107], ["O", 0.2686, 0.7501, 0.9034], ["O", 0.5125, 0.5489, 0.6541], ["O", 0.7296, 0.0006, 0.7614], ["O", 0.7715, 0.5116, 0.7046], ["O", 0.0355, 0.0585, 0.9607], ["Ti", 0.9776, 0.8532, 0.9031], ["Ti", 0.8956, 0.3798, 0.8671], ["O", 0.6285, 0.877, 0.8688], ["O", 0.0584, 0.9991, 0.808], ["O", 0.487, 0.199, 0.9164], ["O", 0.2087, 0.7354, 0.7038], ["O", 0.1398, 0.138, 0.7017], ["O", 0.3366, 0.0309, 0.6991], ["Ti", 0.8221, 0.5004, 0.9366], ["O", 0.797, 0.8295, 0.7848], ["O", 0.6724, 0.505, 0.8013], ["O", 0.6203, 0.3503, 0.6543], ["O", 0.6433, 0.8606, 0.6571], ["O", 0.889, 0.268, 0.7439], ["O", 0.0711, 0.4495, 0.8423], ["O", 0.8262, 0.0619, 0.7046], ["O", 0.2825, 0.6157, 0.956], ["Ti", 0.5027, 0.3543, 0.7431], ["O", 0.3365, 0.1588, 0.6538], ["O", 0.3624, 0.928, 0.7535], ["O", 0.072, 0.3519, 0.6969], ["O", 0.5297, 0.9271, 0.8096], ["O", 0.3219, 0.1529, 0.9602], ["Ti", 0.3543, 0.499, 0.9369], ["O", 0.787, 0.79, 0.9079], ["Ti", 0.7544, 0.6888, 0.8125], ["Ti", 0.6293, 0.8623, 0.7856], ["Ti", 0.6874, 0.0324, 0.6798], ["O", 0.9496, 0.7194, 0.8101], ["O", 0.4476, 0.7482, 0.7674], ["Ti", 0.1131, 0.3064, 0.8332], ["O", 0.341, 0.2027, 0.7535], ["O", 0.5133, 0.6463, 0.9149], ["O", 0.9826, 0.0736, 0.7528], ["O", 0.3384, 0.667, 0.8478], ["O", 0.0526, 0.5017, 0.8941], ["O", 0.1589, 0.5357, 0.7456], ["O", 0.1151, 0.0498, 0.9073], ["Be", 0.1231, 0.0789, 0.8717], ["Ti", 0.5958, 0.3403, 0.8959], ["O", 0.5383, 0.0626, 0.6558], ["Ti", 0.7277, 0.3803, 0.7982], ["Ti", 0.3547, 0.8532, 0.7878], ["O", 0.5037, 0.3448, 0.7033], ["O", 0.8368, 0.4528, 0.8378], ["O", 0.3344, 0.6512, 0.6579], ["O", 0.1437, 0.294, 0.6501]]}, "structure_after_r2scan": {"lattice_angstrom": [[9.567, 5.524, 0.0], [-9.567, 5.524, 0.0], [0.0, 0.0, 45.624]], "sites_fractional": [["Ga", 0.0005, 0.5054, 0.6167], ["Ga", 0.168, 0.835, 0.6128], ["Ga", 0.0016, 0.9991, 0.6151], ["Ga", 0.1658, 0.3313, 0.612], ["Ga", 0.3341, 0.666, 0.6162], ["Ga", 0.3325, 0.1671, 0.6135], ["Ga", 0.4982, 0.5024, 0.6144], ["Ga", 0.6666, 0.837, 0.6164], ["Ga", 0.5026, 0.0047, 0.6154], ["Ga", 0.6637, 0.3357, 0.6148], ["Ga", 0.8318, 0.6655, 0.6167], ["Ga", 0.8356, 0.1686, 0.6144], ["N", 0.169, 0.6671, 0.6013], ["N", 0.3369, 0.0019, 0.6001], ["N", 0.1661, 0.1632, 0.5994], ["N", 0.332, 0.5002, 0.6004], ["N", 0.4998, 0.8359, 0.6018], ["N", 0.4978, 0.3362, 0.6002], ["N", 0.6682, 0.6712, 0.6018], ["N", 0.8343, 1.0, 0.6012], ["N", 0.6698, 0.1712, 0.601], ["N", 0.8323, 0.5007, 0.6015], ["N", 0.9963, 0.8303, 0.6009], ["N", 0.9992, 0.3383, 0.6012], ["Ga", 0.1672, 0.6661, 0.5585], ["Ga", 0.3344, 0.0004, 0.5578], ["Ga", 0.1665, 0.1655, 0.5574], ["Ga", 0.3337, 0.5005, 0.5579], ["Ga", 0.4999, 0.8338, 0.5588], ["Ga", 0.4997, 0.3339, 0.5579], ["Ga", 0.6677, 0.668, 0.5588], ["Ga", 0.8333, 0.9994, 0.5585], ["Ga", 0.6671, 0.1674, 0.5583], ["Ga", 0.8334, 0.5003, 0.5587], ["Ga", 0.9986, 0.8326, 0.5583], ["Ga", 0.9992, 0.3345, 0.5583], ["N", 0.0, 0.5, 0.544], ["N", 0.1667, 0.8333, 0.544], ["N", 0.0, 0.0, 0.544], ["N", 0.1667, 0.3333, 0.544], ["N", 0.3333, 0.6667, 0.544], ["N", 0.3333, 0.1667, 0.544], ["N", 0.5, 0.5, 0.544], ["N", 0.6667, 0.8333, 0.544], ["N", 0.5, 0.0, 0.544], ["N", 0.6667, 0.3333, 0.544], ["N", 0.8333, 0.6667, 0.544], ["N", 0.8333, 0.1667, 0.544], ["Ga", 0.0, 0.5, 0.5011], ["Ga", 0.1667, 0.8333, 0.5011], ["Ga", 0.0, 0.0, 0.5011], ["Ga", 0.1667, 0.3333, 0.5011], ["Ga", 0.3333, 0.6667, 0.5011], ["Ga", 0.3333, 0.1667, 0.5011], ["Ga", 0.5, 0.5, 0.5011], ["Ga", 0.6667, 0.8333, 0.5011], ["Ga", 0.5, 0.0, 0.5011], ["Ga", 0.6667, 0.3333, 0.5011], ["Ga", 0.8333, 0.6667, 0.5011], ["Ga", 0.8333, 0.1667, 0.5011], ["N", 0.1667, 0.6667, 0.4871], ["N", 0.3333, 1.0, 0.4871], ["N", 0.1667, 0.1667, 0.4871], ["N", 0.3333, 0.5, 0.4871], ["N", 0.5, 0.8333, 0.4871], ["N", 0.5, 0.3333, 0.4871], ["N", 0.6667, 0.6667, 0.4871], ["N", 0.8333, 1.0, 0.4871], ["N", 0.6667, 0.1667, 0.4871], ["N", 0.8333, 0.5, 0.4871], ["N", 0.0, 0.8333, 0.4871], ["N", 1.0, 0.3333, 0.4871], ["Ga", 0.1667, 0.6667, 0.4442], ["Ga", 0.3333, 1.0, 0.4442], ["Ga", 0.1667, 0.1667, 0.4442], ["Ga", 0.3333, 0.5, 0.4442], ["Ga", 0.5, 0.8333, 0.4442], ["Ga", 0.5, 0.3333, 0.4442], ["Ga", 0.6667, 0.6667, 0.4442], ["Ga", 0.8333, 1.0, 0.4442], ["Ga", 0.6667, 0.1667, 0.4442], ["Ga", 0.8333, 0.5, 0.4442], ["Ga", 0.0, 0.8333, 0.4442], ["Ga", 1.0, 0.3333, 0.4442], ["N", 0.0, 0.5, 0.4302], ["N", 0.1667, 0.8333, 0.4302], ["N", 0.0, 0.0, 0.4302], ["N", 0.1667, 0.3333, 0.4302], ["N", 0.3333, 0.6667, 0.4302], ["N", 0.3333, 0.1667, 0.4302], ["N", 0.5, 0.5, 0.4302], ["N", 0.6667, 0.8333, 0.4302], ["N", 0.5, 0.0, 0.4302], ["N", 0.6667, 0.3333, 0.4302], ["N", 0.8333, 0.6667, 0.4302], ["N", 0.8333, 0.1667, 0.4302], ["Ga", 0.0, 0.5, 0.3873], ["Ga", 0.1667, 0.8333, 0.3873], ["Ga", 0.0, 0.0, 0.3873], ["Ga", 0.1667, 0.3333, 0.3873], ["Ga", 0.3333, 0.6667, 0.3873], ["Ga", 0.3333, 0.1667, 0.3873], ["Ga", 0.5, 0.5, 0.3873], ["Ga", 0.6667, 0.8333, 0.3873], ["Ga", 0.5, 0.0, 0.3873], ["Ga", 0.6667, 0.3333, 0.3873], ["Ga", 0.8333, 0.6667, 0.3873], ["Ga", 0.8333, 0.1667, 0.3873], ["N", 0.1667, 0.6667, 0.3732], ["N", 0.3333, 1.0, 0.3732], ["N", 0.1667, 0.1667, 0.3732], ["N", 0.3333, 0.5, 0.3732], ["N", 0.5, 0.8333, 0.3732], ["N", 0.5, 0.3333, 0.3732], ["N", 0.6667, 0.6667, 0.3732], ["N", 0.8333, 1.0, 0.3732], ["N", 0.6667, 0.1667, 0.3732], ["N", 0.8333, 0.5, 0.3732], ["N", 0.0, 0.8333, 0.3732], ["N", 1.0, 0.3333, 0.3732], ["H", 0.3333, 1.0, 0.3509], ["H", 0.1667, 0.1667, 0.3509], ["H", 0.3333, 0.5, 0.3509], ["H", 0.5, 0.8333, 0.3509], ["H", 0.6667, 0.6667, 0.3509], ["H", 0.6667, 0.1667, 0.3509], ["H", 0.8333, 0.5, 0.3509], ["H", 0.0, 0.8333, 0.3509], ["H", 1.0, 0.3333, 0.3509], ["Ga", 0.9982, 0.5024, 0.9984], ["Ga", 0.1692, 0.8322, 0.9999], ["Ga", 0.0039, 0.0042, 0.9989], ["Ga", 0.171, 0.3319, 0.0005], ["Ga", 0.3271, 0.6595, 0.9971], ["Ga", 0.332, 0.162, 0.001], ["Ga", 0.4994, 0.4982, 0.0022], ["Ga", 0.6643, 0.8293, 0.0006], ["Ga", 0.4966, 0.9998, 0.9983], ["Ga", 0.6701, 0.3327, 0.9997], ["Ga", 0.8309, 0.6637, 0.0004], ["Ga", 0.8322, 0.1654, 0.0063], ["N", 0.1656, 0.6631, 0.0138], ["N", 0.331, 0.9972, 0.0151], ["N", 0.1685, 0.1666, 0.0153], ["N", 0.3334, 0.5006, 0.0147], ["N", 0.4954, 0.8299, 0.0119], ["N", 0.5015, 0.3304, 0.0134], ["N", 0.6665, 0.6647, 0.0155], ["N", 0.8335, 0.9984, 0.0138], ["N", 0.667, 0.166, 0.0148], ["N", 0.8347, 0.4999, 0.0148], ["N", 0.9999, 0.8337, 0.0123], ["N", 0.0016, 0.3346, 0.0123], ["Ga", 0.1671, 0.6664, 0.0564], ["Ga", 0.3328, 0.9994, 0.057], ["Ga", 0.1673, 0.1666, 0.0573], ["Ga", 0.3335, 0.5012, 0.057], ["Ga", 0.4981, 0.8324, 0.0556], ["Ga", 0.5002, 0.3327, 0.0567], ["Ga", 0.667, 0.6662, 0.0575], ["Ga", 0.8336, 0.9983, 0.0574], ["Ga", 0.6649, 0.1665, 0.0575], ["Ga", 0.8338, 0.5003, 0.0569], ["Ga", 0.0004, 0.8334, 0.056], ["Ga", 0.0019, 0.3357, 0.0569], ["N", 0.0, 0.5, 0.071], ["N", 0.1667, 0.8333, 0.071], ["N", 0.0, 0.0, 0.071], ["N", 0.1667, 0.3333, 0.071], ["N", 0.3333, 0.6667, 0.071], ["N", 0.3333, 0.1667, 0.071], ["N", 0.5, 0.5, 0.071], ["N", 0.6667, 0.8333, 0.071], ["N", 0.5, 0.0, 0.071], ["N", 0.6667, 0.3333, 0.071], ["N", 0.8333, 0.6667, 0.071], ["N", 0.8333, 0.1667, 0.071], ["Ga", 0.0, 0.5, 0.1139], ["Ga", 0.1667, 0.8333, 0.1139], ["Ga", 0.0, 0.0, 0.1139], ["Ga", 0.1667, 0.3333, 0.1139], ["Ga", 0.3333, 0.6667, 0.1139], ["Ga", 0.3333, 0.1667, 0.1139], ["Ga", 0.5, 0.5, 0.1139], ["Ga", 0.6667, 0.8333, 0.1139], ["Ga", 0.5, 0.0, 0.1139], ["Ga", 0.6667, 0.3333, 0.1139], ["Ga", 0.8333, 0.6667, 0.1139], ["Ga", 0.8333, 0.1667, 0.1139], ["N", 0.1667, 0.6667, 0.1279], ["N", 0.3333, 1.0, 0.1279], ["N", 0.1667, 0.1667, 0.1279], ["N", 0.3333, 0.5, 0.1279], ["N", 0.5, 0.8333, 0.1279], ["N", 0.5, 0.3333, 0.1279], ["N", 0.6667, 0.6667, 0.1279], ["N", 0.8333, 1.0, 0.1279], ["N", 0.6667, 0.1667, 0.1279], ["N", 0.8333, 0.5, 0.1279], ["N", 0.0, 0.8333, 0.1279], ["N", 1.0, 0.3333, 0.1279], ["Ga", 0.1667, 0.6667, 0.1708], ["Ga", 0.3333, 1.0, 0.1708], ["Ga", 0.1667, 0.1667, 0.1708], ["Ga", 0.3333, 0.5, 0.1708], ["Ga", 0.5, 0.8333, 0.1708], ["Ga", 0.5, 0.3333, 0.1708], ["Ga", 0.6667, 0.6667, 0.1708], ["Ga", 0.8333, 1.0, 0.1708], ["Ga", 0.6667, 0.1667, 0.1708], ["Ga", 0.8333, 0.5, 0.1708], ["Ga", 0.0, 0.8333, 0.1708], ["Ga", 1.0, 0.3333, 0.1708], ["N", 0.0, 0.5, 0.1848], ["N", 0.1667, 0.8333, 0.1848], ["N", 0.0, 0.0, 0.1848], ["N", 0.1667, 0.3333, 0.1848], ["N", 0.3333, 0.6667, 0.1848], ["N", 0.3333, 0.1667, 0.1848], ["N", 0.5, 0.5, 0.1848], ["N", 0.6667, 0.8333, 0.1848], ["N", 0.5, 0.0, 0.1848], ["N", 0.6667, 0.3333, 0.1848], ["N", 0.8333, 0.6667, 0.1848], ["N", 0.8333, 0.1667, 0.1848], ["Ga", 0.0, 0.5, 0.2277], ["Ga", 0.1667, 0.8333, 0.2277], ["Ga", 0.0, 0.0, 0.2277], ["Ga", 0.1667, 0.3333, 0.2277], ["Ga", 0.3333, 0.6667, 0.2277], ["Ga", 0.3333, 0.1667, 0.2277], ["Ga", 0.5, 0.5, 0.2277], ["Ga", 0.6667, 0.8333, 0.2277], ["Ga", 0.5, 0.0, 0.2277], ["Ga", 0.6667, 0.3333, 0.2277], ["Ga", 0.8333, 0.6667, 0.2277], ["Ga", 0.8333, 0.1667, 0.2277], ["N", 0.1667, 0.6667, 0.2417], ["N", 0.3333, 1.0, 0.2417], ["N", 0.1667, 0.1667, 0.2417], ["N", 0.3333, 0.5, 0.2417], ["N", 0.5, 0.8333, 0.2417], ["N", 0.5, 0.3333, 0.2417], ["N", 0.6667, 0.6667, 0.2417], ["N", 0.8333, 1.0, 0.2417], ["N", 0.6667, 0.1667, 0.2417], ["N", 0.8333, 0.5, 0.2417], ["N", 0.0, 0.8333, 0.2417], ["N", 1.0, 0.3333, 0.2417], ["H", 0.3333, 1.0, 0.2641], ["H", 0.1667, 0.1667, 0.2641], ["H", 0.3333, 0.5, 0.2641], ["H", 0.5, 0.8333, 0.2641], ["H", 0.6667, 0.6667, 0.2641], ["H", 0.6667, 0.1667, 0.2641], ["H", 0.8333, 0.5, 0.2641], ["H", 0.0, 0.8333, 0.2641], ["H", 1.0, 0.3333, 0.2641], ["O", 0.6638, 0.497, 0.9153], ["O", 0.0157, 0.8754, 0.8657], ["O", 0.3065, 0.9419, 0.8134], ["Ti", 0.436, 0.1036, 0.8384], ["Be", 0.429, 0.3727, 0.8561], ["Ti", 0.1298, 0.8855, 0.8315], ["O", 0.0193, 0.2142, 0.7989], ["O", 0.5755, 0.6644, 0.8107], ["Ti", 0.9284, 0.0018, 0.7922], ["O", 0.9738, 0.4938, 0.7151], ["O", 0.7795, 0.9806, 0.8175], ["O", 0.5012, 0.2865, 0.8596], ["Ti", 0.3494, 0.8636, 0.7119], ["Ti", 0.3997, 0.5514, 0.8264], ["O", 0.7855, 0.3656, 0.9008], ["O", 0.2495, 0.0512, 0.8534], ["O", 0.8147, 0.6358, 0.6576], ["Ti", 0.1692, 0.1528, 0.7404], ["O", 0.515, 0.0328, 0.8591], ["O", 0.2053, 0.3324, 0.9613], ["O", 0.2977, 0.3396, 0.9135], ["O", 0.8027, 0.1746, 0.8593], ["O", 0.0016, 0.5372, 0.6565], ["O", 0.9304, 0.4232, 0.788], ["Ti", 0.3501, 0.5342, 0.7552], ["O", 0.5134, 0.8667, 0.7002], ["O", 0.9967, 0.6948, 0.9165], ["Be", 0.4415, 0.1177, 0.9456], ["Ti", 0.018, 0.1732, 0.676], ["Ti", 0.7888, 0.3437, 0.7218], ["O", 0.1592, 0.8511, 0.652], ["O", 0.0154, 0.0027, 0.6558], ["O", 0.4771, 0.4722, 0.7543], ["Ti", 0.6636, 0.6675, 0.9403], ["O", 0.8026, 0.6369, 0.9603], ["O", 0.7153, 0.3588, 0.9606], ["Ti", 0.0339, 0.3449, 0.7676], ["Ti", 0.4892, 0.1769, 0.6742], ["Ti", 0.6459, 0.5226, 0.6792], ["O", 0.1853, 0.6756, 0.7952], ["O", 0.4978, 0.512, 0.9617], ["O", 0.9926, 0.5251, 0.9577], ["Ti", 0.6615, 0.9985, 0.8444], ["O", 0.5018, 0.529, 0.862], ["Be", 0.8446, 0.0701, 0.7387], ["O", 0.354, 0.5778, 0.7136], ["O", 0.0694, 0.1543, 0.8592], ["O", 0.2776, 0.4855, 0.7957], ["O", 0.6801, 0.8073, 0.9617], ["O", 0.7623, 0.696, 0.8514], ["O", 0.6217, 0.642, 0.7009], ["O", 0.1957, 0.8182, 0.9604], ["O", 0.8412, 0.142, 0.6547], ["Ti", 0.4983, 0.6882, 0.68], ["Ti", 0.1367, 0.9559, 0.6782], ["O", 0.5065, 0.0487, 0.9615], ["O", 0.1172, 0.7053, 0.8492], ["Ti", 0.1585, 0.6772, 0.9371], ["O", 0.6765, 0.3326, 0.7553], ["O", 0.3089, 0.3484, 0.8357], ["O", 0.1917, 0.3167, 0.7508], ["O", 0.0191, 0.8062, 0.6998], ["Ti", 0.1925, 0.6234, 0.8726], ["Ti", 0.6364, 0.699, 0.8776], ["O", 0.68, 0.1886, 0.7007], ["Ti", 0.158, 0.5163, 0.707], ["Ti", 0.1891, 0.1697, 0.9392], ["Ti", 0.0237, 0.5793, 0.8154], ["Ti", 0.9619, 0.6218, 0.686], ["O", 0.5843, 0.1968, 0.8106], ["O", 0.2664, 0.7368, 0.9041], ["O", 0.5132, 0.5337, 0.6544], ["O", 0.7245, 0.9719, 0.7603], ["O", 0.7735, 0.4901, 0.7029], ["O", 0.0341, 0.0515, 0.9603], ["Ti", 0.9793, 0.8401, 0.9037], ["Ti", 0.8963, 0.3587, 0.8675], ["O", 0.6309, 0.8536, 0.8675], ["O", 0.0625, 0.9754, 0.8076], ["O", 0.4875, 0.191, 0.9161], ["O", 0.1964, 0.7055, 0.6997], ["O", 0.1404, 0.124, 0.7018], ["O", 0.3335, 0.0084, 0.6986], ["Ti", 0.8227, 0.4932, 0.9363], ["O", 0.8003, 0.8076, 0.7854], ["O", 0.6722, 0.4808, 0.8018], ["O", 0.6208, 0.3363, 0.6542], ["O", 0.6462, 0.8501, 0.6574], ["O", 0.8866, 0.2423, 0.745], ["O", 0.0678, 0.426, 0.842], ["O", 0.8279, 0.0463, 0.7045], ["O", 0.2834, 0.6114, 0.9566], ["Ti", 0.5022, 0.3288, 0.7435], ["O", 0.3377, 0.1487, 0.6538], ["O", 0.3465, 0.8901, 0.752], ["O", 0.0698, 0.3336, 0.6985], ["O", 0.5283, 0.9031, 0.8098], ["O", 0.3235, 0.149, 0.9599], ["Ti", 0.3532, 0.4892, 0.9367], ["O", 0.7883, 0.778, 0.9079], ["Ti", 0.7583, 0.6659, 0.8129], ["Ti", 0.6312, 0.8403, 0.7862], ["Ti", 0.6877, 0.0229, 0.6805], ["O", 0.9522, 0.6956, 0.8104], ["O", 0.4483, 0.7258, 0.7684], ["Ti", 0.1174, 0.2871, 0.8338], ["O", 0.3394, 0.1762, 0.7533], ["O", 0.5114, 0.6318, 0.9144], ["O", 0.9815, 0.051, 0.7532], ["O", 0.3385, 0.639, 0.8501], ["O", 0.0561, 0.4801, 0.8943], ["O", 0.1598, 0.5142, 0.7488], ["O", 0.1203, 0.0368, 0.9075], ["Be", 0.1264, 0.0576, 0.8717], ["Ti", 0.6009, 0.3303, 0.8955], ["O", 0.5369, 0.0502, 0.6553], ["Ti", 0.7287, 0.3568, 0.7988], ["Ti", 0.3541, 0.8271, 0.7872], ["O", 0.505, 0.3231, 0.7042], ["O", 0.836, 0.4301, 0.8383], ["O", 0.3536, 0.6532, 0.6559], ["O", 0.1367, 0.2844, 0.6502]]}, "definitions": "The barrier for holes is the channel's valence edge less the insulator's, and that for electrons is the insulator's conduction edge less the channel's. By our own rule, the glass's valence edge passes over one filled level for every 20 anions, which in oxides usually puts it 0.2 to 0.7 eV under the highest, and with nitrogen can put it further. Its conduction edge passes over up to as many empty levels that are spread over fewer than ten atoms.", "run_times": ["r²SCAN and HSE06 on the channel's crystal (4 atoms): 11 s on 16 vCPUs (Intel Xeon).", "melt, quench and vibrations of the glass with PET-MAD, 6 runs (107 atoms): 1,165 to 1,491 s each on 4 vCPUs (Intel Xeon).", "r²SCAN relaxation of the glass in the DFT code, 6 runs (107 atoms): 322 to 724 s each on 16 vCPUs (Intel Xeon).", "levels of the glass in the DFT code, once with HSE06 and twice with dielectric-dependent PBE0, 6 runs (107 atoms): 495 to 967 s each on 16 vCPUs (Intel Xeon).", "melt and quench of the insulator on the channel with PET-MAD, 10 runs (290 atoms): 1,353 to 1,752 s each on 16 vCPUs (AMD EPYC).", "r²SCAN relaxation of the stack in the DFT code, 10 runs (380 atoms): 423 to 1,025 s each on 16 vCPUs (Intel Xeon)."]}